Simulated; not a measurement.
{"formula": "Pd5AgAu2", "space_group": "Pbam", "property": "relaxed structure and formation energy", "method": {"name": "r²SCAN", "program": "dft", "known_error": "On alloys and other crystals with few anions or none in our tests, it missed measured formation enthalpies by 0.05 eV per atom and volumes by 1.5% on average. Its competing phases and elements may have used any of our builds. Put on one zero, their energies agreed within 0.13 meV per atom in nine of ten, but about one magnetic run in fifty ended in another state."}, "notes": ["A learned potential took the relaxation's first steps, and DFT finished it. No distortion of lower symmetry was looked for, except any that an order of spins or orbitals brings, so the crystal may be unstable against one.", "The values with spin–orbit coupling rest on a further run, with no atom moved. All the others leave it out.", "The hull is built from a list of measured and predicted phases of these elements, in the same method. Most of those were relaxed by a learned potential and then loosely by DFT, which in a few left the potential's cell as it was.", "In our tests the cohesive energies of 22 transition metals missed by 0.4 eV per atom on average, and a compound carries its elements' errors in proportion.", "The states at the Fermi level are averaged over about 0.1 eV.", "A label such as Pd1 counts that element's sites, in the structure's order.", "The formation energy is relative to fcc Pd (ferromagnetic in r²SCAN, unlike the real metal; the moments lower that metal by about 10 meV per Pd atom), fcc Ag and fcc Au.", "Our list of phases has no other structure of this formula, so none was compared."], "values": {"formation_energy_eV_per_atom": -0.078, "energy_above_hull_meV_per_atom": 2, "cohesive_energy_eV_per_atom": 3.85, "band_gap_eV": 0.0, "states_at_fermi_level_per_eV_per_atom": 0.7, "unenhanced_sommerfeld_coefficient_mJ_per_K2_per_mol_of_atoms": 1.66, "density_g_per_cm3": 13.58, "volume_Å3_per_atom": 15.81, "magnetic_order": "none", "formation_energy_with_spin_orbit_eV_per_atom": -0.083, "band_gap_with_spin_orbit_eV": 0.0, "states_at_fermi_level_with_spin_orbit_per_eV_per_atom": 0.75, "dimensions_of_bonding": 3, "is_polar": false, "nearest_neighbours_Å": {"Pd–Au": 2.79, "Pd–Pd": 2.8, "Ag–Au": 2.81}, "neighbours": {"Pd1": "6 Pd (4 at 2.80 and 2 at 2.83 Å), 4 Au at 2.82 Å and 2 Ag at 2.83 Å [cuboctahedron]", "Pd2": "4 Au (2 at 2.79 and 2 at 2.82 Å), 7 Pd (2 at 2.80, 2 at 2.81 and 3 at 2.83 Å) and 1 Ag at 2.84 Å [cuboctahedron]", "Pd3": "6 Pd (4 at 2.80 and 2 at 2.81 Å), 4 Au (1 at 2.80, 1 at 2.81 and 2 at 2.86 Å) and 2 Ag at 2.84 Å [cuboctahedron]", "Ag": "4 Au at 2.81 Å and 8 Pd (2 at 2.83 and 6 at 2.84 Å) [cuboctahedron]", "Au": "10 Pd at 2.79 to 2.86 Å and 2 Ag at 2.81 Å [cuboctahedron]"}, "shortest_distances_of_other_pairs_Å": {"Ag–Ag": 3.94, "Au–Au": 3.94}, "lowest_mixture_of_other_formulas": [{"formula": "Pd3Au", "space_group": "Pm-3m", "share_of_atoms": 0.5, "formation_energy_eV_per_atom": -0.055, "structure_is_from": "the Materials Project"}, {"formula": "Pd2AgAu", "space_group": "Imma", "share_of_atoms": 0.5, "formation_energy_eV_per_atom": -0.104, "structure_is_by_analogy": true}], "energy_above_that_mixture_meV_per_atom": 2}, "structure": {"cell": {"a": 5.66, "b": 11.331, "c": 3.944}, "sites": [["Pd", "2a", 0, 0, 0], ["Pd", "4g", 0.0067, 0.2498, 0], ["Pd", "4h", 0.243, 0.8739, 0.5], ["Ag", "2c", 0, 0.5, 0], ["Au", "4h", 0.2476, 0.626, 0.5]], "relaxed_in": "r²SCAN", "before_relaxation": {"source": "a calculated one from the Alexandria database", "space_group": "Pbam", "cell": {"a": 5.743, "b": 11.5, "c": 3.954}, "sites": [["Pd", "2a", 0, 0, 0], ["Pd", "4g", 0.0066, 0.2495, 0], ["Pd", "4h", 0.2426, 0.8732, 0.5], ["Ag", "2c", 0, 0.5, 0], ["Au", "4h", 0.2474, 0.6256, 0.5]]}}, "notes_on_the_results": {"notes": ["No lower state came from starting with parallel or opposed spins. The first, coarse run had moments, which died in the relaxation."]}, "run_times": {"relaxation_and_ground_state": ["The learned potential PET-MAD, first guess at the structure, which DFT may not use (16 atoms): 14 s on 4 vCPUs (AMD EPYC).", "r²SCAN single point, 2 runs (16 atoms): 28 s (150 k-points, light settings) and 56 s (32 k-points, spin-polarised) on 4 vCPUs (Intel Xeon).", "r²SCAN single point, 10 runs (16 atoms): from 17 s to 36 s (both of those: 150 k-points, spin-polarised, light settings) on 16 vCPUs (Intel Xeon), summing to 4.3 min.", "r²SCAN relaxation, 3 runs (16 atoms, 5 steps): from 33 s (324 k-points) to 64 s (140 k-points, spin-polarised) on 16 vCPUs (Intel Xeon), summing to 2.5 min.", "r²SCAN single point with band energies (16 atoms, 180 k-points, bands at 153 k-points): 40 s on 16 vCPUs (Intel Xeon).", "r²SCAN single point with density of states (16 atoms, 72 k-points, 576-point k-mesh for the density of states): 40 s on 16 vCPUs (Intel Xeon).", "r²SCAN+SOC single point with density of states (16 atoms, 72 k-points, 576-point k-mesh for the density of states): 88 s on 16 vCPUs (Intel Xeon).", "Together these used 2.7 vCPU-hours."]}}